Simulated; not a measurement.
{"formula": "MgZnSe2", "space_group": "Pmn2_1", "property": "point defect", "of": {"defect": "Mg on Zn's site"}, "method": {"name": "HSE06 supercell at one k-point, with the atoms held where r²SCAN+rVV10 left them after a search in PBEsol, and corrected for its size", "program": "VASP 6.6.1, with our DFT code for the band gap and the permittivities, and pydefect 0.10.1 for the correction", "known_error": "This sort of defect wasn't checked systematically, but donors' levels deeper than 0.1 eV were 0.3 eV from measured ones on average, and anion vacancies' 0.5 eV."}, "notes": ["Charges from +2 to −2 were calculated, in a supercell of 48 atoms whose images lie 9.8 Å apart. There, at one mean-value k-point, away from Γ, VASP relaxed 17 defect structures with PBEsol, and then, with r²SCAN+rVV10, the best at each charge that the defect held. A relaxation stops, often at its first step in the second functional, once it is predicted to gain under 4 meV more in the first or 8 meV in the second, and that gain is counted. One that runs out of steps may have up to 50 meV left. The size correction (after Kumagai and Oba) uses a static permittivity of 7.6 to 8.2 by axis.", "VASP then ran HSE06 on one of the defect's structures and on the perfect cell, with the atoms held. Those are the states that were stable in r²SCAN or might become so, and the hybrid hasn't tested any other charge. The valence-band top is the perfect cell's highest level, moved by r²SCAN's step from its k-point to the true top, and the gap of 3.0 eV is HSE06's by our DFT code.", "An electron that might trap itself beside it wasn't sought. Only the nearest neighbours are listed, so longer bonds may be left out.", "The remaining notes are on the crystal's structure and ground state.", "The gap in r²SCAN+rVV10 is typically 20 to 30% too narrow, by our tests."], "caution": "Some of these results are doubtful; see the notes after them.", "structure": {"cell": {"a": 4.079, "b": 7.131, "c": 6.657}, "sites": [["Mg", "2a", 0, 0.0864, 0], ["Zn", "2a", 0, 0.4209, 0.499], ["Se", "2a", 0, 0.0958, 0.6168], ["Se", "2a", 0, 0.4262, 0.129]], "relaxed_in": "r²SCAN+rVV10", "starting_structure": "a calculated one from the Alexandria database"}, "values": {"host_band_gap_eV": 3.01, "stable_charges": [0], "transition_levels": []}, "ground_state": {"method": "r²SCAN+rVV10", "program": "our DFT code", "energy_above_hull_meV_per_atom": 27, "magnetic_order": "none"}, "notes_on_the_results": {"notes": ["The defect is neutral at every Fermi level, with no level found in the gap. No positive state was found to be stable in the gap. No negative state was found to be stable in the gap.", "Counting from the valence-band top, the study from r²SCAN+rVV10's energies, in the same gap, has no level in the gap.", "At a charge of 0, it has 4 Se at 2.54 to 2.58 Å, where Zn had 4 Se at 2.46 Å.", "HSE06 often makes so wide a gap too narrow, by a few tenths of an eV or, in the widest, by over 2 eV, so levels may lie further from one edge or both than is given, and one just inside the true gap may be missed.", "Another form of this crystal is 3 meV per atom lower, so this one may be unstable to a distortion that this supercell can't hold."]}, "run_times": {"this_property": ["Our DFT code, r²SCAN single point, 2 runs (8 atoms): 9 s (54 k-points) and 15 s (192 k-points) on 4 vCPUs (AMD EPYC).", "Our DFT code, r²SCAN single point with band energies, 3 runs (8 atoms): from 8 s (54 k-points, bands at 4 k-points) to 15 s (108 k-points, bands at 4 k-points) on 4 vCPUs (AMD EPYC), summing to 37 s.", "Our DFT code, HSE06 single point (8 atoms, 54 k-points): 28 s on 16 vCPUs (AMD EPYC).", "Our DFT code, r²SCAN DFPT Γ-point phonons, permittivity and Born charges with their ground state (8 atoms, 90 k-points, further k-points of its own for the field's response): 63 s on 16 vCPUs (AMD EPYC).", "pydefect, finite-size charge corrections, 16 runs: 2 to 3 s each on 4 vCPUs (AMD EPYC), summing to 33 s.", "Its runs, timed or not, include those on the perfect crystal, and the semilocal search for the defect's structures."]}}